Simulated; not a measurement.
{"formula": "V4Co5As5", "space_group": "I-4", "property": "orbital make-up of the electronic states", "method": {"name": "r²SCAN, with Löwdin's projections of the states", "program": "our DFT code", "known_error": "In our tests on 61 crystals, our DFT code and VASP agreed within 0.05 eV on a centre and 1 point on a share nine times in ten, but another choice of orbitals often changes a share by 10 to 60% of itself, and typically moves a centre by 0.1 eV, or by 0.3 for an early metal's d and 0.7 for a metal's p."}, "notes": ["Our DFT code projects the states on free atoms' orbitals, made orthogonal by Löwdin's method, and our own script averages over energy, so counts and shares are approximate.", "A shell's centre is the mean energy of the middle 80% of its filled states, over all its element's atoms, and its marks are the means around their 10% and 90% points. Its count includes its share of the bonds, so a formally empty shell has one too.", "Energies are from the valence-band top, and states are counted down to −12 eV, or −17 for V 3d, As 4s and As 4p. A shell may have gaps between its marks, so its centre is a mean and needn't be a level. Weight in a distant band can pull a mark far out, and the centre too.", "The shares of the highest filled and the lowest empty state are means over any states that are degenerate with them. Those within 0.3 eV can differ, since a flatter band nearby can outweigh that state.", "The rest of the states lies in shells that aren't named, such as most elements' outer s, or in no orbital, as between the atoms. Most metals' empty p shells aren't projected on, so their neighbours' counts and shares take in part of that weight."], "values": {"filled_shells": {"V 3d": {"electrons_per_atom": 3.9, "centre_eV": -1.92, "lower_mark_eV": -4.7, "upper_mark_eV": -0.4}, "Co 3d": {"electrons_per_atom": 8.0, "centre_eV": -1.89, "lower_mark_eV": -3.9, "upper_mark_eV": -0.6}, "As 4s": {"electrons_per_atom": 1.6, "centre_eV": -11.6, "lower_mark_eV": -12.4, "upper_mark_eV": -8.3}, "As 4p": {"electrons_per_atom": 3.8, "centre_eV": -3.85, "lower_mark_eV": -5.7, "upper_mark_eV": -0.9}}, "shares_within_0.3_eV_of_the_valence_band_top_percent": {"Co 3d": 53, "V 3d": 26, "As 4p": 16, "As 4s": 1, "the rest": 5}, "shares_within_0.3_eV_of_the_conduction_band_bottom_percent": {"V 3d": 80, "Co 3d": 13, "As 4p": 4, "As 4s": 1, "the rest": 2}, "shares_of_the_highest_filled_state_percent": {"Co 3d": 54, "V 3d": 23, "As 4p": 18, "the rest": 5}, "shares_of_the_lowest_empty_state_percent": {"V 3d": 90, "Co 3d": 5, "As 4s": 2, "As 4p": 2, "the rest": 2}}, "structure": {"cell": {"a": 8.567, "c": 5.46}, "sites": [["V", "8g", 0.0986, 0.201, 0.2541], ["Co", "2a", 0, 0, 0], ["Co", "8g", 0.1066, 0.7109, 0.4824], ["As", "2c", 0, 0.5, 0.25], ["As", "8g", 0.0922, 0.2115, 0.7551]], "relaxed_in": "r²SCAN", "starting_structure": "a calculated one from the Open Quantum Materials Database"}, "ground_state": {"method": "r²SCAN", "program": "our DFT code", "energy_above_hull_meV_per_atom": 0, "magnetic_order": "none"}, "notes_on_the_results": {"notes": ["The remaining notes are on the crystal's structure and ground state.", "At its size, the gap in r²SCAN is typically 20 to 40% too narrow, by our tests, and can be under half the real one."]}, "run_times": {"this_property": ["Our DFT code, r²SCAN single point with density of states (14 atoms, 7×7×7 k-mesh, 12×12×12 k-mesh for the density of states): 95 s on 16 vCPUs (AMD EPYC)."]}}